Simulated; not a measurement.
{"formula": "BaIn2ThBr8", "space_group": "Pmmm", "property": "relaxed structure and formation energy", "method": {"name": "r²SCAN+rVV10", "program": "our DFT code"}, "notes": ["The values with spin–orbit coupling rest on a further run, with no atom moved. All the others leave it out. In our tests on ThN and ThTe, the coupling raised the formation energy by 0.01 eV per atom in our DFT code, but by 0.06 and 0.03 in VASP.", "The hull is built from a list of measured and predicted phases of these elements, in the same method. Most of those were relaxed by a learned potential and then loosely by DFT, which in a few left the potential's cell as it was.", "In our tests the cohesive energies of Th to Cm missed by up to 1 eV per atom.", "A label such as Br1 counts that element's sites, in the structure's order.", "The formation energy is relative to bcc Ba, fcc In, fcc Th and solid Br₂.", "Our list of phases has no other structure of this formula, so none was compared.", "Thorium has no stable isotope, so this crystal is radioactive.", "The gap of a halide in r²SCAN+rVV10 is typically 25 to 35% too narrow, by our tests."], "values": {"formation_energy_eV_per_atom": -1.644, "energy_above_hull_meV_per_atom": 67, "cohesive_energy_eV_per_atom": 3.79, "band_gap_eV": 2.21, "gap_is_direct": false, "least_direct_gap_eV": 2.32, "density_g_per_cm3": 4.9, "volume_Å3_per_atom": 34.94, "magnetic_order": "none", "formation_energy_with_spin_orbit_eV_per_atom": -1.638, "band_gap_with_spin_orbit_eV": 2.11, "least_direct_gap_with_spin_orbit_eV": 2.23, "dimensions_of_bonding": 3, "is_polar": false, "nearest_neighbours_Å": {"Th–Br": 2.94, "In–Br": 3.17, "Ba–Br": 3.26}, "neighbours": {"Ba": "8 Br (4 at 3.26 and 4 at 3.38 Å) [BaBr₈ cube]", "In": "8 Br (2 at 3.17, 4 at 3.35 and 2 at 3.48 Å) [InBr₈ cube]", "Th": "8 Br (4 at 2.94 and 4 at 3.08 Å) [ThBr₈ cube]", "Br1": "2 In at 3.17 Å and 2 Ba at 3.26 Å", "Br2": "2 Th at 3.08 Å (115° apart) and 2 In at 3.48 Å", "Br3": "1 Th at 2.94 Å, 2 In at 3.35 Å and 1 Ba at 3.38 Å"}, "lowest_mixture_of_other_formulas": [{"formula": "In2ThBr6", "space_group": "C2/c", "share_of_atoms": 0.75, "formation_energy_eV_per_atom": -1.43, "structure_is_from": "the Materials Project"}, {"formula": "BaBr2", "space_group": "Pnma", "share_of_atoms": 0.25, "formation_energy_eV_per_atom": -2.556, "structure_is_from": "the Materials Project"}], "energy_above_that_mixture_meV_per_atom": 67}, "structure": {"cell": {"a": 5.198, "b": 7.758, "c": 10.397}, "sites": [["Ba", "1a", 0, 0, 0], ["In", "2t", 0.5, 0.5, 0.2426], ["Th", "1c", 0, 0, 0.5], ["Br", "2o", 0.5, 0.2527, 0], ["Br", "2p", 0.5, 0.2134, 0.5], ["Br", "4u", 0, 0.2304, 0.2759]], "relaxed_in": "r²SCAN+rVV10", "before_relaxation": {"source": "a calculated one from the Alexandria database", "space_group": "P2/m", "cell": {"a": 7.43, "b": 9.521, "c": 7.557, "beta": 92.18}, "sites": [["Ba", "1a", 0, 0, 0], ["In", "2l", 0.5, 0.2434, 0.5], ["Th", "1b", 0, 0.5, 0], ["Br", "2m", 0.2717, 0, 0.3392], ["Br", "2n", 0.2098, 0.5, 0.3166], ["Br", "4o", 0.2225, 0.2789, 0.8638]]}}, "notes_on_the_results": {"notes": ["DFT reaches this structure both by itself and after a learned potential has taken the relaxation's first steps. No distortion of lower symmetry was looked for, except any that an order of spins or orbitals brings, so the crystal may be unstable against one.", "The crystal's relaxation began in space group P2/m with 12 atoms in the primitive cell, and ended within 0.03 Å of the higher symmetry of space group Pmmm.", "Through its 8 Br, Ba shares edges with 2 Ba, 8 In and 2 Th. Through its 8 Br, In shares edges with 4 Ba, 4 In and 4 Th. Through its 8 Br, Th shares edges with 2 Ba, 8 In and 2 Th.", "No moments survive from a start with parallel spins.", "The band gap is indirect, from the zone-boundary point k = (0, 0.5, 0) to the zone-boundary point k = (0.5, 0, 0.5). The least direct gap lies at the zone-boundary point k = (0, 0.5, 0). Here k is in the reciprocal axes of the conventional cell."], "on_the_method": {"known_error": "On compounds with a large volume per atom in our tests, it missed measured formation enthalpies by 0.06 eV per atom and volumes by 1.7% on average. Its competing phases and elements may have used any of our builds. Put on one zero, their energies agreed within 0.13 meV per atom in nine of ten, but about one magnetic run in fifty ended in another state."}}, "run_times": {"relaxation_and_ground_state": ["The learned potential PET-MAD, first guess at the structure, which DFT may not use (12 atoms): 11 s on 4 vCPUs (AMD EPYC).", "Our DFT code, r²SCAN+rVV10 single point, 2 runs (12 atoms): 11 s (16 k-points) and 27 s (24 k-points, spin-polarised) on 4 vCPUs (Intel Xeon).", "Our DFT code, r²SCAN+rVV10 single point (12 atoms, 3×3×3 k-mesh, spin-polarised): 7 s on 16 vCPUs (Intel Xeon).", "Our DFT code, r²SCAN+rVV10 relaxation, 4 runs (12 atoms): from 8 s (24 k-points, 2 steps) to 21 s (24 k-points, 11 steps) on 16 vCPUs (Intel Xeon), summing to 56 s.", "Our DFT code, r²SCAN+rVV10 relaxation (12 atoms, 12 k-points, 12 steps): 49 s on 4 vCPUs (Intel Xeon).", "Our DFT code, r²SCAN+rVV10 single point with band energies, 2 runs (12 atoms, 24 k-points): 11 s (bands at 30 k-points) and 18 s (bands at 76 k-points) on 16 vCPUs (Intel Xeon).", "Our DFT code, r²SCAN+rVV10+SOC single point with band energies (12 atoms, 16 k-points, bands at 13 k-points): 13 s on 16 vCPUs (Intel Xeon).", "Together these used 35 vCPU-minutes."]}}